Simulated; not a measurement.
{"formula": "In6S7", "space_group": "P2_1/m", "property": "relaxed structure and ground state", "method": {"name": "BLYP", "program": "dft", "in_general": "The crystal is relaxed with density functional theory in a plane-wave PAW code, using BLYP, a GGA functional, with spin. DFT starts from a learned potential's guess (PET-MAD or PET-OMat) where that lies near the starting structure, and from the starting structure too where the guess goes far. A few collinear magnetic orders are tried wherever a moment survives, and the relaxation keeps the starting symmetry unless such an order lowers it. All this is at 0 K, for perfectly ordered crystals, without zero-point energy, spin–orbit coupling, a Hubbard U or long-range dispersion forces."}, "values": {"volume_Å3_per_atom": 26.34, "density_g_per_cm3": 4.43, "formation_energy_eV_per_atom": -0.526, "band_gap_eV": 0.66, "least_direct_gap_eV": 0.66, "magnetic_order": "none"}, "structure": {"cell": {"a": 9.502, "b": 4.039, "c": 18.293, "beta": 102.7}, "sites": [["In", "2e", 0.0249, 0.25, 0.0992], ["In", "2e", 0.0924, 0.25, 0.6319], ["In", "2e", 0.3299, 0.25, 0.9687], ["In", "2e", 0.4975, 0.25, 0.7834], ["In", "2e", 0.6396, 0.25, 0.4513], ["In", "2e", 0.8256, 0.25, 0.6832], ["S", "2e", 0.1155, 0.25, 0.8567], ["S", "2e", 0.1757, 0.25, 0.5065], ["S", "2e", 0.2218, 0.25, 0.2337], ["S", "2e", 0.5356, 0.25, 0.0863], ["S", "2e", 0.5675, 0.25, 0.5873], ["S", "2e", 0.7335, 0.25, 0.3202], ["S", "2e", 0.8317, 0.25, 0.9653]], "relaxed_in": "BLYP", "starting_structure": "a measured one from the Crystallography Open Database", "before_relaxation": {"space_group": "P2_1/m", "cell": {"a": 9.09, "b": 3.887, "c": 17.192, "beta": 101.95}, "sites": [["In", "2e", 0.0213, 0.25, 0.1044], ["In", "2e", 0.0662, 0.25, 0.6214], ["In", "2e", 0.3281, 0.25, 0.9682], ["In", "2e", 0.4704, 0.25, 0.7747], ["In", "2e", 0.6447, 0.25, 0.4535], ["In", "2e", 0.8181, 0.25, 0.6889], ["S", "2e", 0.1174, 0.25, 0.8461], ["S", "2e", 0.1654, 0.25, 0.4947], ["S", "2e", 0.2403, 0.25, 0.2283], ["S", "2e", 0.5359, 0.25, 0.0895], ["S", "2e", 0.5562, 0.25, 0.5906], ["S", "2e", 0.7563, 0.25, 0.3257], ["S", "2e", 0.8311, 0.25, 0.9675]]}}, "measured": ["Measured at an unlisted temperature: a = 9.090 Å, b = 3.887 Å, c = 17.192 Å and β = 101.95° (Hogg and Duffin, Acta Crystallographica 23, 111, 1967; COD 2310405). The relaxed volume is 15.2% larger. In the measured cell, the relaxed fractional coordinates put every atom within 0.27 Å of its measured place."], "notes_on_the_results": {"notes": ["Relaxed In₆S₇: space group P2_1/m, 26 atoms in the primitive cell, 26.34 Å³ per atom, 4.43 g/cm³", "Neighbours: In1, In3 and In5 have 6 S at 2.55 to 2.95 Å [InS₆ octahedron, uneven bonds, angles 84 to 100°]. In2 has 3 S (1 at 2.59 and 2 at 2.64 Å) and 1 In at 2.89 Å [InS₃, with angles of 90 and 100°]. In4 has 7 S at 3.19 to 3.79 Å [2 more S at 4.06 to 4.14 Å]. In6 has 3 S (2 at 2.63 and 1 at 2.68 Å) and 1 In at 2.89 Å [InS₃, with angles of 97 and 101°]. S1 has 3 In (1 at 2.55 and 2 at 2.64 Å). S2 has 3 In (1 at 2.59 and 2 at 2.68 Å). S3 has 5 In (2 at 2.63, 1 at 2.74 and 2 at 3.41 Å). S4 has 5 In (1 at 2.57, 2 at 2.70 and 2 at 3.19 Å). S5 has 5 In (4 at 2.68 to 2.80 and 1 at 3.79 Å). S6 has 5 In (2 at 2.64, 1 at 2.74 and 2 at 3.27 Å). S7 has 5 In (1 at 2.72, 2 at 2.83 and 2 at 2.95 Å).", "Formation energy: −0.526 eV per atom, from tetragonal In (space group I4/mmm) and orthorhombic S₈ (space group Fddd).", "Magnetism: no moments survive from a start with parallel spins.", "Band gap (BLYP): 0.66 eV, direct, at the zone-boundary point k = (0, 0, 0.5). Here k is in the reciprocal axes of the conventional cell."]}, "run_times": {"this_calculation": ["The learned potential PET-MAD, first guess at the structure, which DFT may not use (26 atoms): 12 s on 4 vCPUs (Intel Xeon).", "BLYP single point (26 atoms, 16 k-points, spin-polarised): 35 s on 4 vCPUs (AMD EPYC).", "BLYP relaxation, 2 runs (26 atoms): 24 s (60 k-points, 2 steps) and 25 s (36 k-points, 11 steps) on 16 vCPUs.", "BLYP single point with band energies, 2 runs (26 atoms, 36 k-points): 11 s (bands at 18 k-points) and 33 s (bands at 86 k-points) on 16 vCPUs (Intel Xeon).", "Together these used 28 vCPU-minutes."]}}